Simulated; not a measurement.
{"formula": "Ca8In2Al", "space_group": "Immm", "property": "plasma frequency and Fermi velocity", "method": {"name": "r²SCAN", "program": "The DFT code and BoltzTraP2 26.3.1", "known_error": "In our tests on 28 metals, its plasma frequencies missed the measured ones by 13% in the median and were mostly too high, most of all in the magnets Fe and FeSn, at 1.7 and 2.6 times the measured."}, "notes": ["BoltzTraP2 interpolated the bands from 249 irreducible k-points. The sums over the Fermi surface are at 300 K, without spin–orbit coupling. The plasma frequency is Drude's, unscreened. All electrons are taken to have one mean free path λ, which isn't calculated. Correlations that make electrons heavier are left out.", "These are the figures of the magnetic order that is given, and can change much with that order."], "caution": "The crystal's structure or ground state is in some doubt; see the notes after the results.", "values": {"plasma_frequency_eV": 1.85, "rms_fermi_velocity_1e5_m_per_s": 3.4, "resistivity_times_mean_free_path_1e-16_ohm_m2": 52.4, "lowest_plasma_frequency_eV": 1.32, "highest_plasma_frequency_eV": 2.29, "resistivity_times_mean_free_path_along_best_axis_1e-16_ohm_m2": 36.0, "resistivity_times_mean_free_path_along_worst_axis_1e-16_ohm_m2": 89.8, "spin_polarisation_of_current_percent": 20}, "structure": {"cell": {"a": 5.521, "b": 7.691, "c": 16.869}, "sites": [["Ca", "4g", 0, 0.2626, 0], ["Ca", "4i", 0, 0, 0.1832], ["Ca", "8l", 0, 0.2337, 0.3563], ["In", "4j", 0.5, 0, 0.316], ["Al", "2b", 0, 0.5, 0.5]], "relaxed_in": "r²SCAN", "starting_structure": "a calculated one from the Alexandria database"}, "ground_state": {"method": "r²SCAN", "program": "dft", "energy_above_hull_meV_per_atom": 45, "magnetic_order": "ferromagnetic", "kind_of_order_is_decided_in_this_method": false}, "notes_on_the_results": {"notes": ["The plasma frequency is 2.29 eV along b, 1.80 along a and 1.32 along c, with a root mean square of 1.85.", "The resistivity times λ is 36.0 × 10⁻¹⁶ Ω m² along b, 54.5 along a and 89.8 along c, with a harmonic mean of 52.4.", "The mean plasma frequency is 1.43 eV for the majority spin and 1.17 eV for the minority spin, which add in squares. In these sums the two spins have 0.25 and 0.12 states per eV and atom, with root-mean-square velocities of 3.22 and 3.74 × 10⁵ m/s. With one relaxation time, the current's spin polarisation is 20%, in favour of the majority spin.", "The remaining notes are on the crystal's structure and ground state.", "The magnetic order is undecided, since no order with opposed spins was tried. DFT often gives a metal weak moments that the real one lacks, so this one's may not be real."]}, "run_times": {"this_property": ["r²SCAN single point with band energies, 5 runs (11 atoms, 243 k-points, spin-polarised): from 35 s (bands at 42 k-points) to 61 s (bands at 320 k-points) on 16 vCPUs (AMD EPYC), summing to 3.8 min.", "BoltzTraP2, band interpolation and Boltzmann transport, 3 runs (11 atoms, 16 bands): from 2 s (42 irreducible k-points) to 3 s (249 irreducible k-points) on 4 vCPUs (AMD EPYC), summing to 8 s.", "Together these used 62 vCPU-minutes."]}}